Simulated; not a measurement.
{"formula": "YCu2", "space_group": "Imma", "property": "the elastic constants, and the bulk, shear and Young's moduli", "method": {"name": "small strains, starting from the crystal as relaxed in revPBE+D3", "program": "our DFT code", "run_in": "revPBE+D3", "as_run": ["Our DFT code strained the relaxed crystal, in revPBE+D3."], "in_general": "The cell is strained slightly along each independent direction, its atoms are relaxed, and the elastic constants are read from the stresses, in the ground state's own method and magnetic order. The moduli are Hill's means for a dense polycrystal at 0 K. They say how a perfect crystal gives at first, and nothing of when it yields or breaks. Our DFT code, VASP or ABINIT gives the forces and stresses, and our own scripts fit the constants to them. Outside our DFT code they also relax the atoms, and they correct VASP's stress for its cutoff."}, "notes": ["Our DFT code strained the relaxed crystal, in revPBE+D3."], "structure": {"cell": {"a": 4.221, "b": 6.613, "c": 7.227}, "sites": [["Y", "4e", 0, 0.25, 0.0476], ["Cu", "8h", 0, 0.0529, 0.6642]], "relaxed_in": "revPBE+D3", "starting_structure": "a measured one from the Crystallography Open Database"}, "values": {"bulk_modulus_in_GPa": 96, "shear_modulus_in_GPa": 26, "Young's_modulus_in_GPa": 72}, "notes_on_the_results": {"notes": ["Elastic constants in GPa (atoms relaxed under strains of about 2%, x along a and y in the plane of a and b): C₁₁ = 149, C₁₂ = 67.0, C₁₃ = 97.3, C₂₂ = 128, C₂₃ = 65.9, C₃₃ = 138, C₄₄ = 19.2, C₅₅ = 36.1, C₆₆ = 20.1.", "A polycrystal, by Hill's mean: bulk modulus 96.1 GPa, shear modulus 26.2 GPa, Young's modulus 72.1 GPa, Poisson's ratio 0.37."]}, "run_times": {"this_calculation": ["Our DFT code, revPBE+D3 relaxation in a fixed cell for the elastic constants, 6 runs (6 atoms, 16×16×16 k-mesh): from 55 s to 2.2 min (both of those: 4 steps) on 16 vCPUs, summing to 8.6 min."]}}